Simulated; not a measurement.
{"formula": "ZrSnTe", "space_group": "I4/mmm", "property": "optical response and colour of a metal", "method": {"name": "r²SCAN", "program": "dft", "known_error": "In our tests on 21 metals, its reflectance near 633 nm missed the measured one by 4 percentage points in the median, but by 19 to 28 in copper, TiN and AuAl₂, and in an earlier test by 38 in VN."}, "notes": ["The spectrum is that of independent particles, without local fields or spin–orbit coupling. The free electrons' damping isn't calculated, but taken as 0.1 eV. The transitions between bands are smeared by 0.1 eV, and their lifetimes, which would smooth peaks and dips, are left out.", "A reflectance is a flat surface's at normal incidence, and the colour is that of its mirror reflection in daylight. They and ε are means over polarisations. The film is free-standing and has that mean ε, and the sunlight is AM1.5G. The sphere is far smaller than the wavelength, and a value for a range is a mean over photon energy. The dip is the lowest clear local minimum from 390 to 750 nm, and its place is only rough.", "The lowest plasmon is taken as the first energy at which ε₁ rises through zero with an ε₂ under 2, or under 5 if that zero is sharp. The strongest peak of energy loss can lie far higher. Over 8 eV ε₁ often grazes zero, so the plasmon can be many eV wide, and another zero could have counted. Its energy hasn't been tested against measurement."], "caution": "The crystal's structure or ground state is in some doubt; see the notes after the results.", "structure": {"cell": {"a": 4.105, "c": 17.534}, "sites": [["Zr", "4e", 0, 0, 0.1328], ["Sn", "4c", 0, 0.5, 0], ["Te", "4e", 0, 0, 0.3088]], "relaxed_in": "r²SCAN", "starting_structure": "a calculated one from the Alexandria database"}, "values": {"unscreened_plasma_energy_of_free_electrons_eV": 3.7, "least_unscreened_plasma_energy_over_polarisations_eV": 1.59, "polarisation_of_plasmon_and_onset": "across c", "lowest_plasmon_eV": 16.5, "interband_onset_eV": null, "reflectance_percent": {"450 nm": 47, "550 nm": 48, "633 nm": 53, "650 nm": 53}, "permittivity_at_633_nm": {"ε1": 6.3, "ε2": 21}, "dip_in_reflectance": {"wavelength_nm": 480, "reflectance_percent": 46}, "interband_ε2": {"0.5 eV": 26, "0.75 eV": 9.1, "1 eV": 12, "1.25 eV": 12, "1.5 eV": 22, "2 eV": 20, "3 eV": 20, "5 eV": 11}, "colour_CIELAB": {"L*": 76, "a*": 3, "b*": 2, "C*": 3}, "sunlight_absorbed_by_an_opaque_piece_percent": 48, "daylight_through_a_10_nm_film_percent": 25, "width_of_hyperbolic_range_eV": 0.48, "absorption_of_a_small_sphere_in_water_um2_per_um3": {"400 to 700 nm": 11, "700 to 1350 nm": 5.1}, "mean_interband_ε2_from_800_to_2500_nm": 14}, "ground_state": {"method": "r²SCAN", "program": "dft", "energy_above_hull_meV_per_atom": 93, "magnetic_order": "none"}, "notes_on_the_results": {"notes": ["The free electrons' plasma energy is 3.70 eV (4.4 across c and 1.6 along c). The plasmon is given for light polarised across c, where the crystal conducts best. That polarisation's ε₁ first rises through zero at 1.06 eV, but with an ε₂ of 9.4 that is too damped to count as a plasmon. The lowest zero that is sharp, or has little loss, is the plasmon at 16.50 eV.", "Up to 8 eV, the mean ε₂ of the transitions between bands has a local peak of 22 at 1.8 eV. For light polarised across c, the ε₂ of the transitions between bands is already over 1 at 0.3 eV, the lowest energy that is looked at, so no onset is given. A clear window, in which it stays under 1 just above the plasmon, is looked for only where the plasmon lies under 5 eV.", "At 633 nm, depending on the polarisation, it reflects 56% across c and 46% along c, a contrast of 10 points.", "Between 0.5 and 5 eV, a small sphere of it in water absorbs with its most prominent peak at 1.03 eV, where its cross-section for each volume is 8.2 μm² per μm³ and ε is −1.9 + 9.7i for the polarisation that absorbs most. By 5 eV that cross-section has risen further, to 50. The sphere's plasmon needs ε₁ near −3.5 and a small ε₂.", "From 0.42 eV to 0.90 eV the crystal is hyperbolic: ε₁ is negative for one polarisation and positive for another, and in both larger in size than ε₂. The loss matters least at 0.68 eV, where ε is −43 + 17i across c and 25 + 8.9i along c. Its lower end is set by the positive ε₁, and just beyond it ε is 12 + 13i along c. Its upper end is set by the negative ε₁, and just beyond it ε is −10 + 10i across c.", "The remaining notes are on the crystal's structure and ground state.", "The crystal lies 93 meV per atom above another structure of this formula, one from the Materials Project in space group P4/nmm."]}, "run_times": {"this_property": ["r²SCAN single point with independent-particle optics (6 atoms, 512 k-points, 96 bands, k·p interpolation between the k-points): 96 s on 4 vCPUs (AMD EPYC)."]}}